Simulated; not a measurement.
{"formula": "RbSc(SeO3)2", "space_group": "P6_3mc", "property": "relaxed structure and ground state", "method": {"name": "PBEsol", "program": "dft", "in_general": "The crystal is relaxed with density functional theory in a plane-wave PAW code, using PBEsol, a GGA functional, with spin. DFT starts from a learned potential's guess (PET-MAD or PET-OMat) where that lies near the starting structure, and from the starting structure too where the guess goes far. A few collinear magnetic orders are tried wherever a moment survives, and the relaxation keeps the starting symmetry unless such an order lowers it. All this is at 0 K, for perfectly ordered crystals, without zero-point energy, spin–orbit coupling, a Hubbard U or long-range dispersion forces."}, "values": {"volume_Å3_per_atom": 16.57, "density_g_per_cm3": 3.85, "formation_energy_eV_per_atom": -1.813, "band_gap_eV": 4.22, "least_direct_gap_eV": 4.24, "magnetic_order": "none"}, "structure": {"cell": {"a": 5.616, "c": 12.132}, "sites": [["Rb", "2b", "1/3", "2/3", 0], ["Sc", "2b", "1/3", "2/3", 0.3104], ["Se", "2a", 0, 0, 0.3451], ["Se", "2b", "1/3", "2/3", 0.6519], ["O", "6c", 0.1568, 0.8432, 0.4108], ["O", "6c", 0.4917, 0.5083, 0.7119]], "relaxed_in": "PBEsol", "starting_structure": "a measured one from the Crystallography Open Database", "before_relaxation": {"space_group": "P6_3mc", "cell": {"a": 5.593, "c": 12.233}, "sites": [["Rb", "2b", "1/3", "2/3", 0], ["Sc", "2b", "1/3", "2/3", 0.31], ["Se", "2a", 0, 0, 0.346], ["Se", "2b", "1/3", "2/3", 0.6551], ["O", "6c", 0.1559, 0.8441, 0.4097], ["O", "6c", 0.4894, 0.5106, 0.7129]]}}, "measured": ["Measured at 298 K: a = 5.593 Å and c = 12.233 Å (Song and Ok, Inorganic Chemistry, 2015; COD 4342920). The relaxed volume is the same. In the measured cell, the relaxed fractional coordinates put every atom within 0.04 Å of its measured place."], "notes_on_the_results": {"notes": ["Relaxed RbSc(SeO₃)₂: space group P6_3mc, 20 atoms in the primitive cell, 16.57 Å³ per atom, 3.85 g/cm³", "Neighbours: Rb has 9 O (6 at 3.01 and 3 at 3.08 Å). Sc has 6 O (3 at 2.08 and 3 at 2.11 Å) [ScO₆ octahedron]. Se1 has 3 O at 1.72 Å [SeO₃ trigonal pyramid]. Se2 has 3 O at 1.70 Å [SeO₃ trigonal pyramid]. O1 has 1 Se at 1.72 Å, 1 Sc at 2.11 Å (Se–O–Sc 117°) and 2 Rb at 3.01 Å. O2 has 1 Se at 1.70 Å, 1 Sc at 2.08 Å (Se–O–Sc 170°) and 1 Rb at 3.08 Å. The shortest Rb–Sc distance is 3.77 Å.", "Formation energy: −1.813 eV per atom, from bcc Rb (space group Im-3m), hcp Sc (space group P6_3/mmc), trigonal Se (space group P3_121) and O₂ molecules.", "Magnetism: no moments survive from a start with parallel spins.", "Band gap (PBEsol): 4.22 eV, indirect, from a point near k = (0.14, 0, 0) to Γ. At their nearest, the two edges' k-points lie 0.18 Å⁻¹ apart. The least direct gap is 4.24 eV, at Γ. Here k is in the reciprocal axes of the conventional cell."]}, "run_times": {"this_calculation": ["PBEsol single point, 2 runs (20 atoms): 15 s (147 k-points) and 23 s (32 k-points, spin-polarised) on 4 vCPUs (Intel Xeon).", "PBEsol relaxation (20 atoms, 32 k-points, 6 steps): 24 s on 4 vCPUs (Intel Xeon).", "PBEsol single point with band energies, 2 runs (20 atoms, 32 k-points): 29 s (bands at 13 k-points) and 78 s (bands at 37 k-points) on 4 vCPUs (Intel Xeon).", "Together these used 11 vCPU-minutes."]}}